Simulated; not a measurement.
{"property": "capture of carriers at a defect's level", "host": "α-Al₂O₃", "formula": "Al2O3", "space_group": "R-3c", "defect": "a vacancy of Al next to an interstitial H", "symbol": "v_Al–H_i", "level": "(+2/+1)", "series": ["Capture at the levels of v_Al–H_i in α-Al₂O₃", "Capture at the (+2/+1) level of v_Al in α-Al₂O₃, alone and with a neighbouring defect", "Capture at the (+2/+1) level of H_i in α-Al₂O₃, alone and with a neighbouring defect"], "method": "Every value is calculated by DFT, and not measured, in our plane-wave PAW DFT code. Each is under its method's name: the screened hybrid HSE06; DD-r²SCAN, which is r²SCAN with a share of 1/ε∞ = 0.322 of unscreened exact exchange; the middle-range hybrid HISS; or plain r²SCAN, whose gap is too narrow. The cell has 190 sites, on r²SCAN's lattice, with one mean-value k-point and smooth cutoffs centred on 510 eV (HSE06 and HISS) and 540 eV (DD-r²SCAN and r²SCAN). Each charge's start came from a search of many sites, shapes and spins in r²SCAN and HSE06, on an earlier build. HSE06 relaxed those starts. To find two states that a downhill path joins, one charge's structure is then given the other charge and relaxed. Each method relaxed both states at those spins, and followed each along the line through the minima, with closed shells kept unpolarised. Lower electronic states were searched for at both minima's structures, and not at the other points. The points take a looser SCF tolerance than the default, which moved a test's energy by under 0.2 meV. Where the carrier leaves its orbital on the defect, the difference of the two curves is extended as a straight line. Levels have Kumagai and Oba's correction (Phys. Rev. B 89, 195205), and count from that method's own band edges. The ions beyond the cell are added, as a second vibration that a point charge displaces, to the relaxation energies, Huang–Rhys factors, light, barriers and cross-sections. Cross-sections follow Alkauskas, Yan and Van de Walle (Phys. Rev. B 90, 075202), on each method's anharmonic curves. All take HSE06's electron–phonon coupling with the bands within 26 meV of the edge, uncorrected for the cell's charge, and a point charge's Sommerfeld factor at HSE06's harmonic mean mass. That analysis is by our own code. There is no spin–orbit coupling, dispersion term, vibrational entropy or narrowing of the gap by vibrations.", "lab_check": {"result": "This kind missed most of the marks that were set before it was compared with measurements. Only its levels passed. The figures are HSE06's, mostly for Si, Ge and GaN, and no gate oxide or silicon nitride was checked.", "levels": "Passed in HSE06 and DD-r²SCAN, and missed in the other two. 55 of 57 were found, and missed by 0.13 eV on average (10% of the gap), and by up to 0.67. DD-r²SCAN's missed by 0.13, HISS's by 0.18 and r²SCAN's by 0.28. Differences within a host missed by 0.14 eV, which is 90% of their mean size, though those over 0.2 eV had the right sign in 93% of pairs. The only three in oxides (Ga₂O₃ and ZnO) were all about 0.4 eV too shallow (34 to 71% of their depth). HSE06's gaps of GaN and AlN are 8% too narrow, and the other hybrids' 5 to 16% too wide. Oxides' gaps may be further off.", "relaxation_energies": "Missed. 20 were too large by 0.17 eV on average (53% of the measured mean), as an offset and not a factor, and the other hybrids' were larger still. In GaN about 0.07 eV of that comes from how the measured ones are defined. Changes within a host were good to 28%, and those over 0.1 eV had the right sign in 96% of pairs. Ten phonon energies were 37% too low, largely as they leave out the ions beyond the cell.", "light": "Missed. All 16 energies were too low, by 0.45 eV on average (17%; DD-r²SCAN's missed by 12% and HISS's by 11%) and by up to 1.3 in ZnO, though changes over 0.2 eV within a host all had the right sign. Ten widths in GaN were within 11% on average, but their order was unreliable.", "cross_sections": "Missed badly. 30 of 44 got a value. The 16 that release under three times their relaxation energy were off by a median factor of 10, and by up to 10⁵. The other 14 were off by a median factor of about 6,000, and by up to 10¹⁰ or more, nearly all too low, as were all 7 at attractive centres.", "barriers": "Missed. The cross-sections' own had a value for only 11, which missed by 0.02 eV on average, or as much as their size. Of the 16 classical barriers on the curves, 8 were under 0.1 eV, and the rest were 0.12 to 2.3 eV. So a high barrier or a small cross-section here doesn't show that the real capture is slow."}, "known_error": "A random sample, of 69 levels of 25 defects, was repeated in HSE06 in a cell about twice as large, at one k-point. In gaps over 2 eV the levels moved by 0.3% of the gap on average, the relaxation energies by 1.5% of their mean and the barriers by 5% of theirs. In narrower gaps those were 1.3%, 7% and 27%, the last mostly in a few cases. Cross-sections typically moved under twofold, but at worst by over 10⁵ (in Ge). By the later, fuller set of those repeats, about one in nine distances between the minima, and one in seven Huang–Rhys factors, moved by 10% or more. Searching 26 crossings in all coordinates changed their barriers by about 20% of their mean, and lowered 5 by over 0.1 eV. In a small cell, VASP's HSE06 repeated 172 sums of the two relaxation energies to 0.3% of their mean in the wider gaps, and to 0.5% in the narrower. In one more it ended in another electronic state, and was 55% higher. A barrier that rests on an extended curve is rough. Searching 61 defects again, with three times the random moves, found a lower state at 7 of their 183 stable charges (4%).", "definitions": "Q is the mass-weighted distance along the straight line from the higher charge's minimum (x = 0) to the lower's (x = 1). A charge's relaxation energy is its energy at the other's structure above its own minimum. Its phonon energy is from the cell's curvature along Q about that minimum, and its Huang–Rhys factor counts the phonons in its relaxation. A barrier on the curves is the least classical energy at which the two states meet, with the carrier at its band's edge. Tunnelling or a crossing off the line can make a real activation energy far lower, and a repulsive centre's field adds to it. Marcus's is (released − λ)²/4λ, for the mean relaxation energy λ, where the two are within twofold. A capture is inverted if it releases more than the final charge's relaxation energy. Light's energies are vertical ones, between the level and that band's edge. They're given where they lie in the gap and both charges keep the carrier on the defect, and don't show that it glows. A width is at half height, for a Gaussian. It takes one vibration along the line for all those in the cell, and so is narrower than they would give wherever soft and stiff ones both take part. A cross-section is for direct capture by many phonons alone, into one final structure, and is the coefficient over √(3kT/m), with the density-of-states mass. It leaves out capture through excited or hydrogen-like states, other vibrations, Auger capture and light, so a real one can be far larger. The carrier is taken to be in its band, though many oxides trap holes by themselves. A host's atom between the sites, with an empty site beside it, has sometimes just swung aside by about 1 Å, with its bonds whole. A small v is a vacancy.", "notes_with_values_in_HSE06_unless_they_name_another_method": ["Some of these results are doubtful; see the notes after them."], "band_gap_eV": {"HSE06": 8.11, "DD-r²SCAN": 10.15, "HISS": 9.45, "r²SCAN": 7.15}, "level_above_valence_band_eV": {"HSE06": 0.72, "DD-r²SCAN": 1.76, "HISS": 1.21, "r²SCAN": 0.09}, "distance_between_the_minima_u½Å": {"HSE06": 1.58, "DD-r²SCAN": 1.61, "HISS": 1.61, "r²SCAN": 1.29}, "longest_move_of_an_atom_Å": {"HSE06": 0.14, "DD-r²SCAN": 0.17, "HISS": 0.17, "r²SCAN": 0.11}, "part_of_each_relaxation_energy_from_ions_beyond_the_cell_eV": 0.39, "states": [{"charge": 2, "net_spin_μB": 2, "structure_in_HSE06": "One H lies between the sites, with 1 O at 0.97 Å. A 6-fold site of Al is empty, 1.11 Å from the H. Of the host's other atoms, these have drawn together: O–O from 2.73 to 1.48 Å. Of the host's other atoms, these have drawn apart: Al–O from 1.97 to 2.96 Å.", "relaxation_is_a_rough_one_from_an_extended_curve_in": "r²SCAN", "relaxation_energy_eV": {"HSE06": 1.18, "DD-r²SCAN": 1.55, "HISS": 1.54, "r²SCAN": 0.79}, "phonon_energy_meV": {"HSE06": 56, "DD-r²SCAN": 62, "HISS": 62, "r²SCAN": 48}, "Huang_Rhys_factor": {"HSE06": 18.0, "DD-r²SCAN": 22.0, "HISS": 22.0, "r²SCAN": 12.0}}, {"charge": 1, "net_spin_μB": 1, "structure_in_HSE06": "One H lies between the sites, with 1 O at 0.97 Å. A 6-fold site of Al is empty, 1.11 Å from the H. Of the host's other atoms, these have drawn together: O–O from 2.73 to 1.48 Å. Of the host's other atoms, these have drawn apart: Al–O from 1.97 to 2.94 Å.", "relaxation_energy_eV": {"HSE06": 1.33, "DD-r²SCAN": 1.68, "HISS": 1.69, "r²SCAN": 0.87}, "phonon_energy_meV": {"HSE06": 62, "DD-r²SCAN": 67, "HISS": 67, "r²SCAN": 52}, "Huang_Rhys_factor": {"HSE06": 19.0, "DD-r²SCAN": 23.0, "HISS": 23.0, "r²SCAN": 13.0}}], "electron_capture": {"reaction": "v_Al–H_i(+2) + e⁻ → v_Al–H_i(+1)", "centre": "attractive", "energy_released_eV": {"HSE06": 7.39, "DD-r²SCAN": 8.39, "HISS": 8.24, "r²SCAN": 7.06}, "barrier_rests_on_an_extended_curve_in": "HSE06, DD-r²SCAN, HISS and r²SCAN", "barrier_on_the_curves_eV": {"HSE06": "over 2.5", "DD-r²SCAN": "over 2.5", "HISS": "over 2.5", "r²SCAN": "over 2.5"}, "Marcus's_barrier_eV": {"HSE06": "over 2.5", "DD-r²SCAN": "over 2.5", "HISS": "over 2.5", "r²SCAN": "over 2.5"}, "emitted_light_eV": {"HSE06": 6.06, "DD-r²SCAN": 6.71, "HISS": 6.55, "r²SCAN": 6.19}, "its_width_at_0_K_eV": {"HSE06": 0.63, "DD-r²SCAN": 0.82, "HISS": 0.82, "r²SCAN": 0.6}, "absorbed_light_that_frees_the_carrier_eV": {"DD-r²SCAN": 9.94}, "doubts_on_the_cross_section": "In HSE06 the capture releases over three times its relaxation energy, where one vibration gives far too little, and other routes usually take over. An attractive centre often captures much faster through its hydrogen-like states.", "direct_multiphonon_cross_section_at_300_K_cm²": {"HSE06": "under 1e-24", "DD-r²SCAN": "under 1e-24", "HISS": "under 1e-24", "r²SCAN": "under 1e-24"}, "in_HSE06": {"coupling_eV_per_u½Å": 0.014, "coupling_taken_at": "v_Al–H_i(+1)", "Sommerfeld_factor_at_300_K": 20.0}}, "hole_capture": {"reaction": "v_Al–H_i(+1) + h⁺ → v_Al–H_i(+2)", "centre": "repulsive", "energy_released_eV": {"HSE06": 0.72, "DD-r²SCAN": 1.76, "HISS": 1.21, "r²SCAN": 0.09}, "barrier_rests_on_an_extended_curve_in": "DD-r²SCAN and r²SCAN", "barrier_on_the_curves_eV": {"HSE06": 0.06, "DD-r²SCAN": 0.01, "HISS": 0.02}, "Marcus's_barrier_eV": {"HSE06": 0.06, "DD-r²SCAN": 0.0, "HISS": 0.03, "r²SCAN": 0.17}, "emitted_light_eV": {"DD-r²SCAN": 0.21}, "absorbed_light_that_frees_the_carrier_eV": {"HSE06": 2.05, "DD-r²SCAN": 3.44, "HISS": 2.89, "r²SCAN": 0.96}, "direct_multiphonon_cross_section_at_300_K_cm²": {"HSE06": 7.3e-19, "DD-r²SCAN": 3.1e-18, "HISS": 2e-18, "r²SCAN": 1.2e-20}, "its_range_among_the_hybrids_in_decades": 0.6, "in_HSE06": {"coupling_eV_per_u½Å": 0.021, "coupling_taken_at": "v_Al–H_i(+2)", "Sommerfeld_factor_at_300_K": 0.0013, "coefficient_at_300_K_cm³_per_s": 5.8e-12, "cross_section_cm²": {"150 K": 9.1e-20, "450 K": 2e-18}, "its_activation_energy_near_300_K_eV": 0.07}}, "agreement_between_methods": {"the_level_lies": {"in the gap's lower half": "HSE06, DD-r²SCAN, HISS and r²SCAN"}, "the_lower_barrier_on_the_curves_is": {"the hole's": "HSE06, DD-r²SCAN, HISS and r²SCAN"}, "the_electron's_capture_is": {"inverted": "HSE06, DD-r²SCAN, HISS and r²SCAN"}, "the_hole's_capture_is": {"not inverted": "HSE06, HISS and r²SCAN", "inverted": "DD-r²SCAN"}, "range_of_λ_among_the_hybrids_as_percent_of_its_mean": 24}, "atoms_in_HSE06": {"orbital_that_takes_the_carrier": "By Löwdin's projections at x = 0.5 and one k-point, which can make like atoms differ, it has 59% on O6 (mostly p), 16% on O9 (mostly p) and 5% on O4 (mostly p), and 4% on the half of the atoms that is furthest from the defect.", "bonds_and_near_distances_that_change_most_Å_from_+2_to_+1": ["O6–O9 2.38 → 2.61", "Al2–O6 1.947 → 1.825", "O7–Al3 1.932 → 2.054", "Al3–O6 1.880 → 1.765", "Al4–O2 2.132 → 2.023", "O6–O1 4.193 → 4.088", "O2–O4 3.275 → 3.379", "O6–O5 3.072 → 2.969", "O9–Al6 2.046 → 1.947", "O11–Al5 1.850 → 1.929"], "shortest_distances_between_a_vacancy's_neighbours_Å": ["O–O 1.48 → 1.48 (2.73 in the perfect crystal)", "O–O 2.53 → 2.56 (2.62 in the perfect crystal)", "O–O 2.61 → 2.60 (2.87 in the perfect crystal)", "O–O 2.63 → 2.62 (2.53 in the perfect crystal)", "O–O 2.64 → 2.62 (2.62 in the perfect crystal)", "O–O 2.67 → 2.64 (2.53 in the perfect crystal)"], "columns": "atom | place at x = 0, in Å from the defect's middle | move to x = 1, in Å | moments at x = 0 and 1, in μB | Bader charges likewise", "nearest_atoms": ["H1 | -0.39 0.06 -0.39 | -0.01 0.01 0.00 | 0.00 0.00 | 0.64 0.64", "O1 | -1.35 0.05 -0.49 | 0.00 0.01 -0.01 | 0.00 0.00 | -1.53 -1.53", "O2 | 0.81 1.31 0.22 | -0.04 0.07 -0.05 | 0.03 0.01 | -0.81 -0.83", "O3 | -0.09 1.39 1.39 | -0.02 0.03 -0.04 | 0.00 0.00 | -0.92 -0.93", "O4 | -0.31 -1.32 1.82 | -0.05 -0.03 -0.02 | 0.04 0.01 | -1.67 -1.70", "O5 | 1.21 -1.74 -0.46 | 0.00 -0.01 -0.01 | 0.70 0.70 | -1.08 -1.08", "O6 | 2.04 -0.05 1.97 | -0.08 -0.05 -0.09 | 0.68 0.01 | -1.10 -1.69", "Al1 | -2.02 1.34 0.80 | -0.01 0.01 -0.01 | 0.00 0.00 | 2.59 2.59", "Al2 | 0.43 -0.16 3.06 | 0.06 0.00 -0.11 | 0.01 0.00 | 2.59 2.59", "Al3 | 2.76 1.34 0.93 | -0.06 -0.10 0.06 | 0.01 0.00 | 2.59 2.59", "Al4 | 0.29 2.75 -1.27 | -0.01 0.00 0.02 | 0.00 0.00 | 2.58 2.58", "Al5 | 2.86 -1.57 2.62 | -0.04 0.10 -0.03 | 0.01 0.00 | 2.59 2.59", "O7 | 3.39 2.53 -0.46 | 0.01 -0.01 0.00 | 0.00 0.00 | -1.72 -1.72", "O8 | 1.14 -4.02 -0.45 | 0.00 -0.01 0.00 | 0.16 0.16 | -1.59 -1.59", "O9 | 3.49 -0.16 3.85 | 0.06 -0.03 0.10 | 0.18 0.00 | -1.58 -1.72", "O10 | -1.27 -2.69 3.91 | 0.00 -0.01 0.01 | 0.00 0.00 | -1.72 -1.73", "O11 | 3.52 -2.73 3.90 | 0.00 0.02 -0.01 | 0.00 0.00 | -1.73 -1.72", "Al6 | 2.75 -1.45 5.25 | 0.03 0.02 -0.03 | 0.00 0.00 | 2.59 2.59"]}, "curves_in_HSE06": {"columns": "x | Q in u½Å | the cell's energy in eV above its own minimum, of v_Al–H_i(+2) | of v_Al–H_i(+1). Brackets mark a point that the curve leaves out, as one charge's electrons are changing their state there or before it, and a dash one that wasn't obtained.", "points": ["-1.61 | -2.54 | 2.606 | –", "-1.19 | -1.88 | 1.404 | –", "-0.79 | -1.24 | 0.605 | (2.035)", "-0.39 | -0.61 | 0.146 | 1.443", "0.00 | 0.00 | 0.000 | 0.937", "0.25 | 0.39 | 0.058 | 0.593", "0.50 | 0.79 | 0.226 | 0.280", "0.75 | 1.18 | 0.486 | 0.072", "1.00 | 1.58 | 0.789 | 0.000", "1.35 | 2.13 | (1.181) | 0.145", "1.71 | 2.70 | – | 0.606", "2.07 | 3.27 | – | 1.406", "2.45 | 3.86 | – | 2.608"]}, "host_crystal": {"primitive_cell_Å": ["-4.7596 0.0000 0.0000", "2.3798 -4.1219 0.0000", "-2.3798 1.3740 4.3321"], "supercell_matrix": [[-2, -3, -1], [0, 2, -1], [3, 0, -1]], "nearest_image_Å": 12.7, "means_over_directions_in_r²SCAN": {"optical_permittivity": 3.1, "static_permittivity": 10.1, "mean_longitudinal_optical_phonon_meV": 108}, "masses_of_one_band_and_valley_in_HSE06": {"electron": {"density_of_states": 0.38, "harmonic_mean": 0.38}, "hole": {"density_of_states": 2.1, "harmonic_mean": 0.9}}}, "notes_on_the_results": {"notes_with_values_in_HSE06_unless_they_name_another_method": ["In r²SCAN the search's lowest v_Al–H_i(+2) had a net spin of 4 μB, but that method's values here are at HSE06's spin.", "In r²SCAN the search's lowest v_Al–H_i(+1) had a net spin of 3 μB, but that method's values here are at HSE06's spin.", "In HSE06 and r²SCAN the carrier moves to other atoms on the way to the conduction band, and the curves follow it. Its first orbital might give a lower barrier."]}, "run_times": ["HSE06 relaxation and search for lower electronic states in our DFT code, 3 runs (190 atoms): 22 to 29 s each on one H100.", "HSE06 in our DFT code: both charges' relaxations, the points of both curves, and the searches for lower electronic states (190 atoms): 161 s on one H100.", "HSE06 relaxation of the perfect supercell, and band edges in the primitive cell, in our DFT code (190 atoms): 22 s on one H200.", "HSE06 electron–phonon couplings with the band edges in our DFT code (190 atoms): 138 s on one H100.", "DD-r²SCAN in our DFT code: both charges' relaxations, the points of both curves, and the searches for lower electronic states (190 atoms): 270 s on one H100.", "DD-r²SCAN relaxation of the perfect supercell, and band edges in the primitive cell, in our DFT code (190 atoms): 14 s on one H200.", "HISS in our DFT code: both charges' relaxations, the points of both curves, and the searches for lower electronic states (190 atoms): 242 s on one H100.", "HISS relaxation of the perfect supercell, and band edges in the primitive cell, in our DFT code (190 atoms): 28 s on one H200.", "r²SCAN in our DFT code: both charges' relaxations, the points of both curves, and the searches for lower electronic states (190 atoms): 1,045 s on 32 vCPUs (AMD EPYC 9755).", "r²SCAN relaxation of the perfect supercell, and band edges in the primitive cell, in our DFT code (190 atoms): 12 s on 32 vCPUs (AMD EPYC)."]}